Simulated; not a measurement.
{"formula": "AgCr3O8", "space_group": "C2/m", "property": "dielectric response", "method": {"name": "r²SCAN+U (U = 1 eV on Cr) finite displacements for the vibrations and the Born charges, by forces and Berry phases, and HSE06 perturbation theory for the electronic permittivity, at 0 K, in its magnetic order and averaged over that order's domains", "program": "dft", "known_error": "In our tests of this method on magnetic insulators in which HSE06 gave a value, most of them with a U, the electronic permittivity was typically 5% from the measured one (12 crystals, whose mean errors reached 10%), and the static one typically 7% (15, many measured at room temperature, whose mean errors reached 21%)."}, "notes": ["Perturbation theory here doesn't take r²SCAN with spin, so the electronic permittivity is HSE06's, on the same structure.", "The indices and the reflectance, at normal incidence, hold well below the gap and above the vibrations, and the polarisability is by Clausius and Mossotti's relation. A single permittivity is a mean over directions, and the single index and the reflectance follow from the mean electronic permittivity. The principal indices are listed lowest first, and the birefringence is their spread.", "Tensors have x along a and y in the plane of a and b, and a Born tensor is that of the atom at its site's listed position, with a row for each direction of the field. An element's sites are numbered in the structure's order.", "The listed frequencies are harmonic, at Γ and transverse, with each degenerate set given once. Stability away from Γ wasn't calculated.", "The remaining notes are on the crystal's structure and ground state.", "In our tests on oxides, the gap in r²SCAN with a U missed measured ones by 0.5 eV on average, and was about as often too wide as too narrow.", "r²SCAN+U can choose the wrong magnetic order, or give one to a crystal that really has none."], "caution": "Some of these results are doubtful; see the notes after them.", "values": {"static_permittivity": 8.46, "electronic_permittivity": 4.78, "ionic_permittivity": 3.68, "refractive_index": 2.19, "principal_refractive_indices": [2.048, 2.24, 2.268], "birefringence": 0.22, "reflectance_below_the_gap": 0.139, "electronic_polarisability_Å3_per_formula_unit": 21.3, "static_permittivity_tensor": [[7.8, 0, 0.27], [0, 11.1, 0], [0.27, 0, 6.52]], "electronic_permittivity_tensor": [[4.96, 0, 0.37], [0, 5.02, 0], [0.37, 0, 4.37]], "born_charges_e": [{"site": "Ag", "mean": 1.1, "tensor": [[0.74, 0, -0.53], [0, 1.32, 0], [-0.34, 0, 1.25]]}, {"site": "Cr1", "mean": 4.08, "tensor": [[3.72, 0, 1.86], [0, 5.04, 0], [-0.96, 0, 3.49]]}, {"site": "Cr2", "mean": 3.83, "tensor": [[3.82, 0, 0.32], [0, 4.56, 0], [-0.08, 0, 3.11]]}, {"site": "O1", "mean": -1.52, "tensor": [[-2.26, 0, 1.11], [0, -0.48, 0], [1.8, 0, -1.81]]}, {"site": "O2", "mean": -0.9, "tensor": [[-0.66, 0, -0.83], [0, -0.32, 0], [-0.62, 0, -1.71]]}, {"site": "O3", "mean": -2.0, "tensor": [[-1.57, -1.88, -0.63], [-1.63, -3.47, -0.78], [-0.23, -0.75, -0.98]]}], "infrared_active_frequencies_cm-1": [71, 111, 120, 162, 220, 231, 280, 293, 361, 374, 378, 419, 432, 468, 789, 818, 893, 965], "permittivity_that_each_adds": [0.42, 0.01, 0.28, 0.0, 0.02, 0.01, 0.29, 0.65, 0.01, 0.1, 0.02, 0.13, 0.24, 0.19, 0.68, 0.33, 0.2, 0.1], "other_optical_frequencies_cm-1": [105, 129, 152, 179, 239, 304, 365, 399, 401, 413, 448, 808, 847, 931, 985], "highest_polar_longitudinal_frequency_cm-1": 1007}, "structure": {"cell": {"a": 8.457, "b": 5.49, "c": 6.89, "beta": 92.21}, "sites": [["Ag", "2a", 0, 0, 0], ["Cr", "2c", 0, 0, 0.5], ["Cr", "4i", 0.3524, 0, 0.2784], ["O", "4i", 0.2248, 0, 0.4511], ["O", "4i", 0.261, 0, 0.0707], ["O", "8j", 0.0348, 0.2481, 0.7036]], "relaxed_in": "r²SCAN+U (U = 1 eV on Cr)", "starting_structure": "a calculated one from the Materials Project"}, "ground_state": {"method": "r²SCAN+U", "program": "dft", "energy_above_hull_meV_per_atom": 0, "magnetic_order": "antiferromagnetic"}, "notes_on_the_results": {"notes": ["Of the 3.68 that the ions add to the mean permittivity, 0.68 comes from the vibration at 789 cm⁻¹ (kinetic energy 63% O and 37% Cr), 0.65 from that at 293 cm⁻¹ (59% Cr and 40% O) and 0.42 from that at 71 cm⁻¹ (72% Ag, 15% Cr and 12% O). The polar vibrations' mean frequency, weighted by what each adds and taken over inverse squares, is 175 cm⁻¹.", "The lowest optical vibration's kinetic energy is 72% Ag, 15% Cr and 12% O, and the highest one's 69% O and 31% Cr.", "Where the gap without exact exchange is narrow or closed, as it is here, HSE06's electronic permittivity can be far off.", "The structure's symmetry forbids piezoelectricity.", "For comparison, the crystal was relaxed again and calculated wholly in PBEsol, with a U of 2.8 eV on Cr. Its volume there is 0.6% smaller. Its gap on the k-mesh is then 1.16 eV. That gives a mean electronic permittivity of 6.69 and a static one of 10.4, with the lowest vibration at 67 cm⁻¹. That relaxation, and any run in PBEsol with phonons or Berry phases, count in this record's times, but not in its values."]}, "run_times": {"this_property": ["r²SCAN+U finite-difference Γ-point phonons with their ground state (24 atoms, 72 k-points, spin-polarised): 34 min on 16 vCPUs (Intel Xeon).", "r²SCAN+U single point with Berry-phase polarisation, 37 runs (24 atoms, 200 k-points, spin-polarised): 66 s to 4.1 min each on 16 vCPUs, summing to 98 min.", "HSE06 single point (24 atoms, 36 k-points, spin-polarised): 3.2 min on 16 vCPUs (Intel Xeon).", "HSE06 DFPT permittivity and Born charges with their ground state (24 atoms, 36 k-points, further k-points of its own for the field's response, spin-polarised): 24 min on 32 vCPUs (Intel Xeon).", "PBEsol+U single point, 2 runs (24 atoms, spin-polarised): 11 s (36 k-points) and 28 s (140 k-points) on 16 vCPUs (AMD EPYC).", "PBEsol+U relaxation (24 atoms, 36 k-points, spin-polarised, 7 steps): 20 s on 16 vCPUs (AMD EPYC).", "PBEsol+U single point with band energies, 3 runs (24 atoms, 140 k-points, spin-polarised): from 28 s (bands at 15 k-points) to 45 s (bands at 102 k-points) on 16 vCPUs (AMD EPYC), summing to 1.8 min.", "PBEsol+U DFPT Γ-point phonons, permittivity and Born charges with their ground state (24 atoms, 72 k-points, further k-points of its own for the field's response, spin-polarised): 9.4 min on 16 vCPUs (Intel Xeon).", "Together these used 52 vCPU-hours."]}}